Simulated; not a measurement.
{"formula": "Hf3RhPd2Al3", "space_group": "P-62m", "property": "plasma frequency and Fermi velocity", "method": {"name": "r²SCAN", "program": "The DFT code and BoltzTraP2 26.3.1", "known_error": "In our tests on 28 metals, its plasma frequencies missed the measured ones by 13% in the median and were mostly too high, most of all in the magnets Fe and FeSn, at 1.7 and 2.6 times the measured."}, "notes": ["BoltzTraP2 interpolated the bands from 120 irreducible k-points. The sums over the Fermi surface are at 300 K, without spin–orbit coupling. The plasma frequency is Drude's, unscreened. All electrons are taken to have one mean free path λ, which isn't calculated. Correlations that make electrons heavier are left out."], "structure": {"cell": {"a": 7.146, "c": 3.494}, "sites": [["Hf", "3f", 0.3997, 0, 0], ["Rh", "1a", 0, 0, 0], ["Pd", "2d", "1/3", "2/3", 0.5], ["Al", "3g", 0.7436, 0, 0.5]], "relaxed_in": "r²SCAN", "starting_structure": "a calculated one from the Open Quantum Materials Database"}, "values": {"plasma_frequency_eV": 3.2, "rms_fermi_velocity_1e5_m_per_s": 3.08, "resistivity_times_mean_free_path_1e-16_ohm_m2": 18.4, "lowest_plasma_frequency_eV": 1.69, "highest_plasma_frequency_eV": 5.01, "resistivity_times_mean_free_path_along_best_axis_1e-16_ohm_m2": 8.69, "resistivity_times_mean_free_path_along_worst_axis_1e-16_ohm_m2": 41.9}, "ground_state": {"method": "r²SCAN", "program": "dft", "energy_above_hull_meV_per_atom": 22, "magnetic_order": "none"}, "notes_on_the_results": {"notes": ["The plasma frequency is 1.69 eV in the ab plane and 5.01 along c, with a root mean square of 3.20. On their own k-mesh, these sums have 0.71 states per eV and atom at the Fermi level.", "The resistivity times λ is 41.9 × 10⁻¹⁶ Ω m² in the ab plane and 8.69 along c, with a harmonic mean of 18.4."]}, "run_times": {"this_property": ["r²SCAN single point with band energies, 2 runs (9 atoms, 396 k-points): 22 s (bands at 56 k-points) and 33 s (bands at 120 k-points) on 4 vCPUs (AMD EPYC).", "r²SCAN single point with band energies (9 atoms, 396 k-points, bands at 320 k-points): 22 s on 16 vCPUs (AMD EPYC).", "BoltzTraP2, band interpolation and Boltzmann transport, 2 runs (9 atoms, 5 bands): 3 s (56 irreducible k-points) and 3 s (120 irreducible k-points) on 4 vCPUs (AMD EPYC).", "Together these used 9.9 vCPU-minutes."]}}